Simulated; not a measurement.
{"formula": "TaZn5", "space_group": "Cmmm", "property": "Bader charges", "method": {"name": "r²SCAN, with Bader's analysis of the density", "program": "our DFT code", "known_error": "In our tests on over 100 crystals, our DFT code's and VASP's mean charges of an element differed by 0.01 e in the median, and by about 0.3 e at most, in perchlorates, where our DFT code's match a calculation with all the electrons."}, "notes": ["Sites are numbered by element in the order of the structure's list, and are given only where an element's atoms differ by 0.05 e or more.", "A Bader charge is not an oxidation state: in a salt it's usually smaller, and in an alloy it also counts how the atoms share the space.", "Our own script averages the atoms' charges, and gives any maximum of the density on a bond between two like atoms of a non-metal or metalloid to those atoms.", "Electrons between the atoms, as in an electride, count as an atom's unless the density has a maximum there.", "The values leave out spin–orbit coupling."], "structure": {"cell": {"a": 3.884, "b": 11.272, "c": 3.99}, "sites": [["Ta", "2a", 0, 0, 0], ["Zn", "2c", 0.5, 0, 0.5], ["Zn", "4i", 0, 0.3232, 0], ["Zn", "4j", 0, 0.1628, 0.5]], "relaxed_in": "r²SCAN", "starting_structure": "a calculated one from the Alexandria database"}, "values": {"mean_charges_e": {"Ta": 0.78, "Zn": -0.16}, "charges_of_unlike_sites_e": {"Zn1": -0.19, "Zn2": -0.12, "Zn3": -0.17}, "mean_basin_volumes_Å3": {"Ta": 16.3, "Zn": 14.2}}, "ground_state": {"method": "r²SCAN", "program": "our DFT code", "energy_above_hull_meV_per_atom": 60, "magnetic_order": "none"}, "run_times": {"this_property": ["Our DFT code, r²SCAN single point with Bader charges (6 atoms, 972 k-points): 25 s on 4 vCPUs (AMD EPYC)."]}}